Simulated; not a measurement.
{"step": "H2* + I* → HI* + H*", "face": "Al₃Ta(110)", "about": "Part of a network of reactions for the thermal atomic layer deposition of Al3Ta on itself. The slab was cut from the crystal at rev-vdW-DF2's lattice (a = 3.846, c = 8.550 Å), and is 8.1 Å thick, with its lowest 57% of atoms held and Al outermost. In rev-vdW-DF2 it had the lowest surface energy of 23 endings of 9 low-index faces that aren't polar, each in its smallest cell, at chemical potentials midway between those of the film's equilibria with its two neighbouring solids. In rev-vdW-DF2's tests of this slab with Cl, CO and an adatom, a finer k-mesh than the energies' moved an energy of adsorption by up to 0.01 eV (0.7%), a wider cell (where the site was the same) by 0.01 eV (0.6%), and more held layers by 0.04 eV (2.3%), where the percentages are of those energies' mean size.", "method": "Plane-wave PAW DFT in our DFT code. rev-vdW-DF2 made the structures and vibrations, from starts that learned potentials proposed, and r²SCAN+rVV10, optB88-vdW and RPBE are single points on those structures. optB88-vdW is close kin to rev-vdW-DF2, so their agreement shows little, and RPBE has no dispersion, so it binds large fragments too weakly. A star marks what is adsorbed. Each fragment is alone in its cell on a clean face, where a film that grows is crowded and rough. Energies are electronic, with no zero-point energy unless they say so. The slab is Al66Ta18, with its lowest 48 atoms held, in a cell of 1.40 nm² by 25 Å, with a dipole correction. Its k-mesh is 2×2 shifted for structures and 3×3 for energies, which are extrapolated from a Gaussian smearing of 0.2 eV. Each energy had a search for lower electronic states. rev-vdW-DF2's also tested for a magnet, and the other methods have spin only where it found one. Wavenumbers are with the slab held still, so by the reduced mass the stretch of a bond to one of its atoms is too low, by up to about half where that atom is much the lighter. Reactants and products are each at their lowest found, and apart, from runs that aren't among those timed here. For a metal complex that any cycle doses, a whole silane, H2, O2, O3 and N2O, that is only among the forms in which it lands from the gas. Atoms count as bonded within 1.22 times the sum of their covalent radii plus 0.1 Å, and hollows of different stacking aren't told apart.", "search": "The learned potential PET-MAD began 36 scans and 80 guesses with the bonds half made, and refined the lowest, which it also tried at 24 other places. Another learned potential climbed from 32 copies of the lowest tops. DFT tried 2 of the lowest paths, and a lower one may exist. Moves between sites and conformers are taken to be faster than the step. One calculator jumped between all these structures, which is the likely cause of any warning on its trajectory's energy.", "known_errors": ["Against 15 barriers of small molecules on Ru, Rh, Ir and NiAl, derived from measurements (three are those of functionals that match molecular beams, one of them RPBE), the mean absolute error was 0.41 eV (46% of the mean size) in rev-vdW-DF2, 0.50 (55%) in r²SCAN+rVV10, 0.35 (39%) in optB88-vdW and 0.16 (18%) in RPBE. On average rev-vdW-DF2 put the 7 from the gas 0.56 eV (77%) too low, the 5 splittings on the surface 0.29 eV (31%) too low and the 3 recombinations 0.28 eV (22%) too high. In rev-vdW-DF2, 29 differences between them of over 0.2 eV (0.87 on average) were 58% off, and 86% had the right sign. So rev-vdW-DF2 missed our pass mark (0.2 eV and 25%, with differences under 50% off and 85% right in sign). RPBE met it. Trends between faces are barely tested. No measured case had a halogen, a precursor or a large ligand, or was on Mo or a silicide.", "A random 162 steps were searched again on PET-MAD alone, about three times as hard and from another seed. In rev-vdW-DF2 its top was over 0.1 eV lower (about 14% of a typical barrier) in 24, and that much higher in 11. Only 10 of the lower ones were converged saddles that lead to the products, and those were at most 0.5 eV lower.", "As a test of the program alone, VASP made r²SCAN+rVV10 single points on the same structures for 1099 steps of smaller fragments without spin. Its barriers differed from our DFT code's by a mean 0.004 eV (0.6% of their mean size), and by at most 0.03."], "outcome": "The top is a saddle that was converged on DFT's forces, with a negative curvature along its mode. DFT relaxations from its two sides gave the structures before and after it. Those could stop at 0.05 eV/Å, so either may be a shelf and no true minimum.", "top_above_the_reactants_eV": {"rev-vdW-DF2": 1.59, "r²SCAN+rVV10": 1.63, "optB88-vdW": 1.62, "RPBE": 1.64, "range": "0.05 eV, 3% of their mean size (0.04 eV without RPBE)"}, "reaction_energy_eV": {"rev-vdW-DF2": 1.56, "r²SCAN+rVV10": 1.61, "optB88-vdW": 1.59, "RPBE": 1.6, "range": "0.05 eV, 3% of their mean size (0.05 eV without RPBE)", "signs": "agree"}, "rates": {"about": "By transition-state theory, at kT/h over the highest in free energy of the top and the two sides, with no tunnelling, diffusion or count of equivalent paths. Where two fragments meet, a constant is per site, and is to be multiplied by both coverages. The adsorbate's atoms vibrate harmonically on a rigid slab, with imaginary modes and those under 50 cm⁻¹ raised to that, which understates the entropy of what is loosely bound.", "°C": [200, 300, 400], "forward": {"rev-vdW-DF2_zero_point_change_to_the_top_eV": -0.02, "rev-vdW-DF2_prefactor_over_the_top_at_300_°C_per_s": "5.1e+10", "log10_rate_constant_per_s": {"rev-vdW-DF2": [-5.9, -3.1, -1.1], "r²SCAN+rVV10": [-6.3, -3.4, -1.4], "optB88-vdW": [-6.3, -3.4, -1.4], "RPBE": [-6.5, -3.6, -1.6], "range": [0.6, 0.5, 0.5], "range_without_RPBE": [0.4, 0.3, 0.3]}}, "backward": {"rev-vdW-DF2_zero_point_change_to_the_top_eV": -0.03, "rev-vdW-DF2_prefactor_over_the_top_at_300_°C_per_s": "5.2e+12", "log10_rate_constant_per_s": {"rev-vdW-DF2": [12.7, 12.7, 12.7], "r²SCAN+rVV10": [12.8, 12.8, 12.8], "optB88-vdW": [12.6, 12.6, 12.7], "RPBE": [12.6, 12.6, 12.6], "range": [0.2, 0.2, 0.2], "range_without_RPBE": [0.2, 0.2, 0.1]}}}, "in_rev-vdW-DF2": {"apart": {"H2*": "no bond to the slab", "I*": "I to 2 Al", "H*": "H to 2 Al", "HI*": "no bond to the slab"}, "along_the_path": {"before": {"eV_against_the_top_on_the_structures_mesh": -1.55, "parting_H1–H2_Å": 0.75, "forming_H1–I3_Å": 3.81, "bonded": "I to 2 Al"}, "top": {"eV_against_the_top_on_the_structures_mesh": 0.0, "parting_H1–H2_Å": 2.38, "forming_H1–I3_Å": 1.66, "bonded": "H to 2 Al"}, "after": {"eV_against_the_top_on_the_structures_mesh": -0.01, "parting_H1–H2_Å": 2.69, "forming_H1–I3_Å": 1.69, "bonded": "H to 2 Al"}}, "at_the_top": {"bonds_to_the_slab_Å": {"H2–Al(s)": [1.8, 1.82]}, "own_bonds_Å": {"H1–I3": 1.66}, "bader_charge_e": -0.91, "bader_charges_e": {"H1": -0.04, "H2": -0.85, "I3": -0.02}, "work_function_eV": {"clean": 4.01, "with_it": 4.04}, "largest_move_of_a_slab_atom_Å": 0.09, "wavenumbers_cm-1": "80i 21 28 46 244 491 816 1111 1873", "structure_Å": "H1 0.00 0.00 2.07; H2 1.56 -1.58 1.21; I3 0.29 1.17 3.21; Al(s) 0.23 -1.97 0.06; Al(s) 2.92 -1.97 0.06"}}, "run_times": ["a search for a fragment's poses with the learned potential PET-MAD (86 atoms): 102 s on 16 vCPUs (AMD EPYC).", "a search for a step's saddles with the learned potential PET-MAD (87 atoms): 3,018 s on 16 vCPUs (AMD EPYC).", "rev-vdW-DF2 search for a saddle and its ends in our DFT code, with the learned potential PET-MAD choosing the steps, 2 runs (87 atoms): 618 to 1,058 s each on 16 vCPUs (Intel Xeon).", "rev-vdW-DF2 relaxation of a slab in our DFT code (84 atoms): 35 s on 16 vCPUs (AMD EPYC).", "rev-vdW-DF2 single point on a slab in our DFT code, with a search for lower electronic states, 3 runs (84 to 87 atoms): 18 to 553 s each on 16 vCPUs (AMD EPYC, Intel Xeon).", "r²SCAN+rVV10 single point on a slab in our DFT code, with a search for lower electronic states, 2 runs (84 to 87 atoms): 126 to 348 s each on 16 vCPUs (AMD EPYC, Intel Xeon).", "optB88-vdW single point on a slab in our DFT code, with a search for lower electronic states, 2 runs (84 to 87 atoms): 29 to 44 s each on 16 vCPUs (AMD EPYC).", "RPBE single point on a slab in our DFT code, with a search for lower electronic states, 2 runs (84 to 87 atoms): 28 to 130 s each on 16 vCPUs (AMD EPYC).", "searches for saddles and their ends with a learned potential, and not DFT (87 atoms): 26 s on one shared H100.", "rev-vdW-DF2 force constants of an adsorbate by finite differences in our DFT code (87 atoms): 331 s on 16 vCPUs (Intel Xeon)."]}